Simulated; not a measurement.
{"fragment": "CH3CH(C)CH3", "formula": "C4H7", "face": "NiAl(110)", "about": "Part of a network of reactions for the thermal atomic layer deposition of NiAl on itself. The slab was cut from the crystal at rev-vdW-DF2's lattice (a = 2.881 Å), and is 6.2 Å thick, with its lowest 50% of atoms held and Al and Ni outermost. In rev-vdW-DF2 it had the lowest surface energy of 8 endings of 5 low-index faces that aren't polar, each in its smallest cell, at chemical potentials midway between those of the film's equilibria with its two neighbouring solids. In rev-vdW-DF2's tests of this slab with Cl, CO and an adatom, a finer k-mesh than the energies' moved an energy of adsorption by up to 0.02 eV (1.2%), a wider cell (where the site was the same) by 0.01 eV (1.1%), and more held layers by 0.04 eV (2.9%), where the percentages are of those energies' mean size.", "method": "Plane-wave PAW DFT. rev-vdW-DF2 made the structures and vibrations, from starts that learned potentials proposed, and r²SCAN+rVV10, optB88-vdW and RPBE are single points on those structures. optB88-vdW is close kin to rev-vdW-DF2, so their agreement shows little, and RPBE has no dispersion, so it binds large fragments too weakly. A star marks what is adsorbed. Each fragment is alone in its cell on a clean face, where a film that grows is crowded and rough. Energies are electronic, with no zero-point energy unless they say so. The slab is Al32Ni32, with its lowest 32 atoms held, in a cell of 0.94 nm² by 22.5 Å, with a dipole correction. Its k-mesh is 2×2 shifted for structures and 3×3 for energies, which are extrapolated from a Gaussian smearing of 0.2 eV. Each energy had a search for lower electronic states. rev-vdW-DF2's also tested for a magnet, and the other methods have spin only where it found one. Free molecules and solids were relaxed in rev-vdW-DF2 too, in cells and meshes of their own, and each method has one cutoff for them and the slab. Atoms count as bonded within 1.22 times the sum of their covalent radii plus 0.1 Å, and hollows of different stacking aren't told apart. Wavenumbers are with the slab held still, so by the reduced mass the stretch of a bond to one of its atoms is too low, by up to about half where that atom is much the lighter.", "search": "The learned potential PET-MAD relaxed 112 starts, which were made by docking it at random sites. It then tried 64 changes to the lowest. Another learned potential relaxed 144 more starts. DFT relaxed 3 of the proposed structures.", "known_errors": ["Against 9 binding energies of H, O and small molecules on Ru, Rh and Ir, derived from measurements, the mean absolute error was 0.33 eV (29% of the mean size) in rev-vdW-DF2, 0.49 (43%) in r²SCAN+rVV10, 0.33 (29%) in optB88-vdW and 0.29 (25%) in RPBE. In rev-vdW-DF2, all of them were too strong. RPBE's error is mostly that of NH₃ and two alkanes, which it binds too weakly or not at all. In rev-vdW-DF2, 7 differences between them of over 0.2 eV (0.61 on average) were 25% off, and 100% had the right sign. So rev-vdW-DF2 missed our pass mark (0.2 eV and 25%, with differences under 50% off and 85% right in sign). Trends between faces are barely tested. No measured case had a halogen, a precursor or a large ligand, or was on Mo or a compound.", "A random 75 early fragments were searched again, about three times as hard and from another seed. In rev-vdW-DF2 that found a state over 0.1 eV lower (3% of a mean formation energy) in 6 of them, by at most 0.8 eV. The larger ones among them had had about 50 to 65 starts on PET-MAD, where later ones have 112."], "first_starts_that_became_something_else_on_PET-MAD": {"CH3C(CH)CH3*": 5}, "formation_energy_eV": {"reaction": "4 CH4(g) → CH3CH(C)CH3* + 4.5 H2(g)", "rev-vdW-DF2": 3.13, "r²SCAN+rVV10": 3.43, "optB88-vdW": 3.11, "RPBE": 4.4, "range": "1.29 eV, 37% of their mean size (0.32 eV without RPBE)", "signs": "agree"}, "in_rev-vdW-DF2": {"bonded": "C to 2 Al and 2 Ni", "bonds_to_the_slab_Å": {"C1–Ni(s)": [1.95, 1.96], "C1–Al(s)": [2.15, 2.15]}, "own_bonds_Å": {"C1–C2": 1.55, "C2–C4": 1.53, "C2–C8": 1.53}, "bader_charge_e": -1.31, "bader_charges_e": {"C1": -1.32, "C2": 0.07, "C4": 0.01, "C8": 0.01}, "work_function_eV": {"clean": 4.89, "with_it": 4.46}, "d_band_centre_of_the_bonded_atoms_when_clean_eV": -1.53, "largest_move_of_a_slab_atom_Å": 0.32, "wavenumbers_cm-1": "41 84 92 204 230 267 285 392 412 482 587 799 891 912 928 1051 1077 1134 1246 1271 1337 1356 1415 1430 1434 1445 2865 2901 2904 2967 2970 2992 2998", "poses_and_their_eV_above_it_on_the_structures_mesh": [["C to 2 Al and 2 Ni", 0.0], ["C to 2 Al and 2 Ni", 0.03]], "structure_Å": "C1 0.00 0.00 0.94; C2 -0.06 -0.09 2.48; H3 -0.69 -0.97 2.72; C4 -0.74 1.13 3.12; H5 -1.75 1.30 2.72; H6 -0.14 2.04 2.93; H7 -0.83 0.99 4.21; C8 1.31 -0.33 3.12; H9 1.21 -0.46 4.21; H10 1.97 0.53 2.93; H11 1.80 -1.23 2.72; Al(s) 1.58 -1.13 0.02; Al(s) -1.59 1.12 0.02; Ni(s) -0.99 -1.40 -0.01; Ni(s) 0.98 1.39 0.00"}, "run_times": ["a search for a fragment's poses with the learned potential PET-MAD (75 atoms): 468 s on 16 vCPUs (AMD EPYC).", "relaxations with a learned potential, and not DFT (75 atoms): 7 s on one shared H100.", "rev-vdW-DF2 relaxation of a slab, 4 runs (64 to 75 atoms): 23 to 258 s each on 16 vCPUs (AMD EPYC, Intel Xeon).", "rev-vdW-DF2 single point on a slab, with a search for lower electronic states, 3 runs (64 to 75 atoms): 11 to 238 s each on 16 vCPUs (AMD EPYC).", "r²SCAN+rVV10 single point on a slab, with a search for lower electronic states, 2 runs (64 to 75 atoms): 71 to 144 s each on 16 vCPUs (AMD EPYC).", "optB88-vdW single point on a slab, with a search for lower electronic states, 2 runs (64 to 75 atoms): 18 to 39 s each on 16 vCPUs (AMD EPYC).", "RPBE single point on a slab, with a search for lower electronic states, 2 runs (64 to 75 atoms): 17 to 32 s each on 16 vCPUs (AMD EPYC).", "rev-vdW-DF2 force constants of an adsorbate by finite differences in the DFT code, 2 runs (75 atoms): 391 to 438 s each on 16 vCPUs (AMD EPYC, Intel Xeon)."]}